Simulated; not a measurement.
{"formula": "NaCeRhH6", "space_group": "F-43m", "property": "orbital make-up of the electronic states", "method": {"name": "r²SCAN, with Löwdin's projections of the states", "program": "our DFT code", "known_error": "In our tests on 61 crystals, our DFT code and VASP agreed within 0.05 eV on a centre and 1 point on a share nine times in ten, but another choice of orbitals often changes a share by 10 to 60% of itself, and typically moves a centre by 0.1 eV, or by 0.3 for an early metal's d and 0.7 for a metal's p."}, "notes": ["Our DFT code projects the states on free atoms' orbitals, made orthogonal by Löwdin's method, and our own script averages over energy, so counts and shares are approximate.", "A shell's centre is the mean energy of the middle 80% of its filled states, over all its element's atoms, and its marks are the means around their 10% and 90% points. Its count includes its share of the bonds, so a formally empty shell has one too.", "Energies are from the Fermi level, and states are counted down to −12 eV, or −17 for Ce 5d. A shell may have gaps between its marks, so its centre is a mean and needn't be a level. Weight in a distant band can pull a mark far out, and the centre too.", "Densities of states are of both spins, and are converged to about 5%, except beside narrow peaks and in dips. Those at the Fermi level are averaged over about 0.1 eV, so beside a steep edge they take in its tail.", "The rest of the states lies in shells that aren't named, such as most elements' outer s, or in no orbital, as between the atoms. Most metals' empty p shells aren't projected on, so their neighbours' counts and shares take in part of that weight.", "The d shell of Ce is wide enough to take in part of the neighbours' states, so its weight in the filled states and at the Fermi level can be too high.", "These states are calculated without spin–orbit coupling, which would split Ce 4f.", "The remaining notes are on the crystal's structure and ground state.", "r²SCAN leaves the 4f electron of trivalent Ce at the Fermi level, which can make an insulator a metal. A partly filled 4f shell has several states in r²SCAN, and a calculation can end in one that is up to 0.1 eV per atom above the lowest.", "r²SCAN can give a metal moments that are too large, or that the real one lacks, and can choose the wrong order."], "caution": "The crystal's structure or ground state is in some doubt; see the notes after the results.", "values": {"filled_shells": {"Ce 5d": {"electrons_per_atom": 1.8, "centre_eV": -4.73, "lower_mark_eV": -7.4, "upper_mark_eV": -0.5}, "Ce 4f": {"electrons_per_atom": 1.3, "centre_eV": -0.72, "lower_mark_eV": -2.5, "upper_mark_eV": -0.3}, "Rh 4d": {"electrons_per_atom": 8.2, "centre_eV": -4.65, "lower_mark_eV": -7.2, "upper_mark_eV": -3.6}, "H 1s": {"electrons_per_atom": 1.2, "centre_eV": -5.66, "lower_mark_eV": -7.7, "upper_mark_eV": -4.2}}, "states_at_the_fermi_level_per_eV_per_atom": 0.29, "mean_states_per_eV_per_atom_in_ranges_from_the_fermi_level": {"−1.5 to 0 eV": 0.15, "−0.3 to 0 eV": 0.23, "0 to 0.3 eV": 0.91, "0 to 1.5 eV": 1.01}, "shares_at_the_fermi_level_percent": {"Ce 4f": 49, "Ce 5d": 19, "Rh 4d": 17, "H 1s": 11, "the rest": 4}, "states_at_the_fermi_level_per_eV_per_atom_of_its_element": {"Ce 5d": 0.5, "Ce 4f": 1.25, "Rh 4d": 0.44, "H 1s": 0.046}}, "structure": {"cell": {"a": 7.265}, "sites": [["Na", "4a", 0, 0, 0], ["Ce", "4b", 0.5, 0.5, 0.5], ["Rh", "4c", 0.25, 0.25, 0.25], ["H", "24g", 0.0165, 0.25, 0.25]], "relaxed_in": "r²SCAN", "starting_structure": "a calculated one, made by putting other elements into a structure from the Materials Project or the Crystallography Open Database and relaxing it with the learned potential PET-OMat"}, "ground_state": {"method": "r²SCAN", "program": "our DFT code", "energy_above_hull_meV_per_atom": 0, "magnetic_order": "antiferromagnetic", "kind_of_order_is_decided_in_this_method": false}, "notes_on_the_results": {"notes": ["Within 1.5 eV of the Fermi level the density of states, per eV and atom and averaged over about 0.1 eV, is highest (2.68) at +1.25 eV. It stays above half of that from +1.07 to +1.43 eV. Unaveraged, it is under 0.002, as in a gap or a very light band, from about −3.77 to −0.87 eV.", "The remaining notes are on the crystal's structure and ground state.", "The magnetic order is undecided, since the lowest states are too close to rank with confidence."]}, "run_times": {"this_property": ["Our DFT code, r²SCAN single point with density of states (18 atoms, 245 k-points, 1,521-point k-mesh for the density of states, spin-polarised): 47 s on 16 vCPUs (Intel Xeon)."]}}